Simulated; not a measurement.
{"formula": "C2H10Cl2N2O", "space_group": "P2_1/c", "property": "spin–orbit splittings at the band edges", "method": {"name": "r²SCAN with spin–orbit coupling", "program": "dft", "known_error": "In our tests on 11 semiconductors with no atom heavier than tellurium, r²SCAN's split-off energies were typically 5% under the measured ones (in Carrier and Wei, arXiv:cond-mat/0403409), while its gaps are usually too narrow, and its spin splittings have had only one test against measurement (Sakano et al., arXiv:1205.3005)."}, "notes": ["The bands, and so the gap, were made self-consistent with spin–orbit coupling, with no atom moved.", "The crystal has an inversion, which with time reversal keeps every level twofold, so no band's spins are split.", "The remaining notes are on the crystal's structure and ground state.", "In a crystal of molecules, the gap in r²SCAN+rVV10 was typically 35 to 45% narrower than by G₀W₀ in our tests."], "values": {"r²SCAN_gap_without_the_coupling_eV": 6.06, "r²SCAN_gap_with_the_coupling_eV": 6.05, "valence_top_at": "Γ", "conduction_bottom_at": "Γ", "valence_spin_splitting_meV": 0, "valence_spin_splitting_coefficient_α_eV_Å": 0, "conduction_spin_splitting_meV": 0, "conduction_spin_splitting_coefficient_α_eV_Å": 0}, "structure": {"cell": {"a": 10.188, "b": 8.414, "c": 7.427, "beta": 103.14}, "sites": [["C", "4e", 0.1961, 0.0381, 0.0726], ["C", "4e", 0.2822, 0.1146, 0.9562], ["H", "4e", 0.1168, 0.1191, 0.0919], ["H", "4e", 0.1243, 0.0199, 0.3937], ["H", "4e", 0.1394, 0.6661, 0.8085], ["H", "4e", 0.1515, 0.5719, 0.5088], ["H", "4e", 0.2202, 0.1213, 0.8156], ["H", "4e", 0.2565, 0.6019, 1.0022], ["H", "4e", 0.3262, 0.0946, 0.3335], ["H", "4e", 0.3476, 0.5945, 0.7483], ["H", "4e", 0.3709, 0.0426, 0.9518], ["H", "4e", 0.4101, 0.2343, 0.6013], ["O", "4e", 0.3207, 0.2277, 0.5177], ["N", "4e", 0.1943, 0.5673, 0.8762], ["N", "4e", 0.2784, 0.5042, 0.7606], ["Cl", "4e", 0.0353, 0.6719, 0.1497], ["Cl", "4e", 0.4235, 0.6889, 0.1922]], "relaxed_in": "r²SCAN+rVV10", "starting_structure": "a measured one from the Crystallography Open Database"}, "ground_state": {"method": "r²SCAN+rVV10", "program": "dft", "energy_above_hull_meV_per_atom": 221, "magnetic_order": "none"}, "notes_on_the_results": {"notes": ["Without the coupling, neither edge is a threefold level that lies clear of the other bands, so no split-off energy is given."]}, "run_times": {"this_property": ["r²SCAN single point, 2 runs (68 atoms): 6 s (18 k-points) and 9 s (60 k-points) on 16 vCPUs (AMD EPYC).", "r²SCAN single point with band energies, 2 runs (68 atoms, 18 k-points): 7 s (bands at 11 k-points) and 14 s (bands at 68 k-points) on 16 vCPUs (AMD EPYC).", "r²SCAN+SOC single point with band energies (68 atoms, 18 k-points, with a search for the band edges over many further k-points): 18 s on 16 vCPUs (AMD EPYC).", "Together these used 14 vCPU-minutes."]}}